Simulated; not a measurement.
{"formula": "LaAsP4", "space_group": "P2_1/m", "property": "Seebeck coefficient against doping and temperature", "of": {"carriers": "electrons"}, "method": {"name": "Boltzmann equation at a constant relaxation time, on HSE06's bands with spin–orbit coupling, as our own script fitted them to its levels and r²SCAN's", "program": "The DFT code and BoltzTraP2 26.3.1", "known_error": "In our tests on 16 doped crystals with gaps under 1 eV in r²SCAN, it missed 66 measured coefficients by 20 μV/K in the median, and nine in ten by under 70. Our checks add no k-points between the lines that a note describes, so a value can occasionally be off by several times what they show, above all where many bands cross near an edge, as in a supercell."}, "notes": ["The undoped values hang on the gap, and the coefficient above all on the assumption that electrons and holes have the same relaxation time. At 300 K they hold only for a perfect crystal, since a real one's defects can outnumber so few carriers.", "Each mass is that of one parabolic band with as many electrons and the same conductivity or Seebeck coefficient. Those are of the electrons alone, and count the undoped crystal's own among them.", "The values without an axis are for grains of all orientations side by side. In so low a symmetry the axes are the conductivity's principal ones, which are found anew at each doping and temperature.", "While one sign of carrier conducts, the coefficient depends on how the relaxation time changes with energy, and not on its length. The second set of values has scattering in proportion to the density of states, which in doped crystals missed measurements by more, nearly always falling short, and sometimes had the wrong sign.", "Doping only moves the Fermi level in the static crystal's bands, which is crude at 10²¹ per cm³. Phonon drag and polarons are left out, and whether the crystal can be so doped or so heated isn't calculated."], "caution": "The crystal's structure or ground state is in some doubt; see the notes after the results.", "values": {"net_doping_per_cm3": [1e+18, 1e+19, 1e+20, 1e+21], "seebeck_coefficient_microvolt_per_K": {"300 K": [-397, -206, -64, null], "600 K": [-475, -292, -123, null], "900 K": [-254, -331, -171, null]}, "seebeck_coefficient_with_scattering_by_density_of_states_microvolt_per_K": {"300 K": [-356, -169, -40, null], "600 K": [-436, -244, -76, null], "900 K": [-376, -285, -108, null]}, "seebeck_coefficient_by_axis_microvolt_per_K": {"best conducting": {"300 K": [-393, -203, -63, null], "600 K": [-473, -288, -120, null], "900 K": [-217, -328, -167, null]}, "second": {"300 K": [-397, -206, -64, null], "600 K": [-470, -292, -122, null], "900 K": [-267, -323, -164, null]}, "third": {"300 K": [null, null, -67, null], "600 K": [null, -299, -130, null], "900 K": [-315, -347, -184, null]}}, "conductivity_over_relaxation_time_1e18_per_ohm_m_s": {"300 K": [0.063, 0.63, 6.1, null], "600 K": [0.064, 0.62, 6.1, null], "900 K": [0.2, 0.64, 5.9, null]}, "conductivity_over_relaxation_time_by_axis_1e18_per_ohm_m_s": {"best conducting": {"300 K": [0.093, 0.92, 8.6, null], "600 K": [0.091, 0.88, 8.4, null], "900 K": [0.28, 0.89, 8.1, null]}, "second": {"300 K": [0.055, 0.55, 5.4, null], "600 K": [0.056, 0.54, 5.3, null], "900 K": [0.17, 0.56, 5.1, null]}, "third": {"300 K": [null, null, 4.4, null], "600 K": [null, 0.44, 4.5, null], "900 K": [0.13, 0.46, 4.5, null]}}, "undoped_seebeck_coefficient_microvolt_per_K": {"300 K": -412, "600 K": -238, "900 K": -181}, "undoped_seebeck_coefficient_with_scattering_by_density_of_states_microvolt_per_K": {"300 K": -955, "600 K": -544, "900 K": -380}, "undoped_seebeck_coefficient_by_axis_microvolt_per_K": {"best conducting": {"300 K": null, "600 K": -128, "900 K": -111}, "second": {"300 K": -681, "600 K": -340, "900 K": -238}, "third": {"300 K": null, "600 K": -351, "900 K": -258}}, "undoped_conductivity_over_relaxation_time_1e18_per_ohm_m_s": {"300 K": 8e-06, "600 K": 0.012, "900 K": 0.17}, "undoped_conductivity_over_relaxation_time_by_axis_1e18_per_ohm_m_s": {"best conducting": {"300 K": 1.2e-05, "600 K": 0.017, "900 K": 0.25}, "second": {"300 K": 7.3e-06, "600 K": 0.011, "900 K": 0.15}, "third": {"300 K": null, "600 K": 0.0074, "900 K": 0.12}}, "undoped_carriers_of_each_sign_per_cm3": {"300 K": 88000000000000.0, "600 K": 1.4e+17, "900 K": 2.1e+18}, "fermi_level_above_the_conduction_band_bottom_eV": {"300 K": [-0.05, 0.02, 0.16, null], "600 K": [-0.16, -0.04, 0.15, null], "900 K": [-0.22, -0.11, 0.12, null]}, "conductivity_mass_in_electron_masses": {"300 K": [0.45, 0.45, 0.46, null], "600 K": [0.45, 0.45, 0.46, null], "900 K": [0.47, 0.47, 0.48, null]}, "seebeck_mass_in_electron_masses": {"300 K": [0.47, 0.47, 0.47, null], "600 K": [0.48, 0.48, 0.5, null], "900 K": [0.5, 0.5, 0.53, null]}, "highest_power_factor_over_relaxation_time_1e10_W_per_m_K2_s": {"300 K": 3.0, "600 K": 9.8, "900 K": 19}, "doping_at_that_power_factor_per_cm3": {"300 K": 3e+19, "600 K": 3e+20, "900 K": 3e+20}, "seebeck_coefficient_at_that_power_factor_microvolt_per_K": {"300 K": -136, "600 K": -78, "900 K": -108}, "with_a_coefficient_of_at_least_100_microvolt_per_K": {"highest_power_factor_over_relaxation_time_1e10_W_per_m_K2_s": {"600 K": 9.5}, "doping_at_that_power_factor_per_cm3": {"600 K": 2e+20}, "seebeck_coefficient_at_that_power_factor_microvolt_per_K": {"600 K": -100}}, "gap_of_these_bands_eV": 0.63}, "structure": {"cell": {"a": 5.132, "b": 9.862, "c": 5.597, "beta": 102.21}, "sites": [["La", "2e", 0.0085, 0.25, 0.1488], ["As", "2e", 0.7101, 0.25, 0.5921], ["P", "4f", 0.2975, 0.0265, 0.8989], ["P", "4f", 0.3803, 0.0841, 0.5507]], "relaxed_in": "r²SCAN", "starting_structure": "a calculated one, made by putting other elements into a structure from the Materials Project or the Crystallography Open Database and relaxing it with the learned potential PET-OMat"}, "ground_state": {"method": "r²SCAN", "program": "dft", "energy_above_hull_meV_per_atom": 4, "magnetic_order": "none"}, "notes_on_the_results": {"notes": ["The bands are r²SCAN's, corrected by a fit to HSE06's own levels at 55 k-points. Near the edges the fit misses a point that is left out of it by about 3 meV, on average.", "The bands have a gap of 0.63 eV, against a gap of 0.27 eV in r²SCAN with spin–orbit coupling. HSE06 was made self-consistent on a thin k-mesh, which can widen a narrow gap by about 0.05 eV. HSE06 places f bands only roughly, so these results would be unreliable if the narrow f bands of La lay near a band edge, which this calculation doesn't tell.", "Within 0.3 eV of their bottom, the conduction bands have minima at the zone-boundary point k = (0, 0, 0.5) (one valley) and at Γ (one valley, 0.26 eV higher). Here k is in the reciprocal axes of the conventional cell. Valleys with a barrier of under 15 meV between them count as one. Where two bands cross, the interpolation can make the crossing look like a valley.", "The sums count the calculated bands' states within 1.2 eV of the band edges, with BoltzTraP2's limit on the Fermi function's argument (fd._FD_XMAX) set to 60. For the second set, our script finds the mean squared velocity at each energy in bins of 0.005 meV, on up to eight randomly shifted k-meshes.", "BoltzTraP2 interpolated the bands from 682 k-points that symmetry leaves distinct, and misses further points near the edges by about 1 meV. The crystal's lattice planes lie up to 9.9 Å apart, so each k-point near a band edge was put on a line of 12 across the zone, at right angles to those planes. As a check, the sums were repeated with lines of half as many, and with a Fourier series that is smoother from one line to the next, each time with other random shifts. That changes the given tables of Seebeck coefficients and conductivities by 5% or less, with a coefficient's size taken as at least 86 μV/K and at most 500. Any that it changes by over 5%, or doesn't give, is null, as is an axis's coefficient wherever its conductivity is. So is any mass or power factor that rests on one, or itself changes by over 10%, or whose best doping isn't settled.", "The undoped crystal's own electrons and holes change the coefficient by 10 μV/K or more up to 10¹⁸ per cm³ at 600 K and up to 10¹⁹ at 900 K, and the second set's often at heavier doping and lower temperature too. Those values hang on the gap, and on giving electrons and holes the same relaxation time.", "A Seebeck coefficient is also null where the Fermi level would lie over 0.5 eV beyond the gap, which wasn't calculated.", "The highest power factor is sought among the dopings of 10¹⁷ to 10²¹ per cm³ that give the coefficient the carriers' own sign, and leave the Fermi level within 0.5 eV of the gap. At 600 K its coefficient is under 100 μV/K in size, so the carriers' own conduction of heat would leave a poor thermoelectric.", "The remaining notes are on the crystal's structure and ground state.", "In r²SCAN, a gap as narrow as this crystal's is often half the real one, or less."]}, "run_times": {"this_property": ["r²SCAN+SOC single point with band energies, 5 runs (12 atoms, 72 k-points): from 19 s (bands at 7 k-points) to 63 s (bands at 90 k-points) on 16 vCPUs, summing to 2.8 min.", "Gaussian-process model of a hybrid's correction to the bands, 3 runs: 1 s each on 4 vCPUs (Intel Xeon), summing to 3 s.", "HSE06+SOC single point with band energies, 2 runs (12 atoms, 12 k-points, light settings): 2.9 min (bands at 20 k-points) and 3.2 min (bands at 28 k-points) on 16 vCPUs (Intel Xeon).", "r²SCAN+SOC single point with band energies, 3 runs (12 atoms, 72 k-points): from 48 s (bands at 133 k-points) to 70 s (bands at 134 k-points) on 16 vCPUs (Intel Xeon), summing to 2.9 min.", "BoltzTraP2, band interpolation and Boltzmann transport, 3 runs (12 atoms, 7 bands): from 10 s to 14 s (both of those: 682 irreducible k-points) on 4 vCPUs (AMD EPYC), summing to 36 s.", "BoltzTraP2, band interpolation and search for valleys (12 atoms, 7 bands, 288 irreducible k-points): 5 s on 4 vCPUs (AMD EPYC).", "Together these used 3.2 vCPU-hours."]}}